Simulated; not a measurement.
{"formula": "Ba2Cd2As3", "space_group": "C2/m", "property": "dielectric response", "method": {"name": "r²SCAN perturbation theory for the field, and r²SCAN+rVV10 finite displacements for the vibrations, at 0 K", "program": "dft", "known_error": "In our tests against measurements, in r²SCAN, electronic permittivities of main-group and closed-shell compounds were typically 4% too high (65 crystals), and static ones under 20 were 4% off (85, mostly measured at room temperature)."}, "notes": ["In our tests on crystals that have gaps under 1.5 eV and no Pb or Bi, the electronic permittivity was up to 40% off.", "The indices and the reflectance, at normal incidence, hold well below the gap and above the vibrations, and the polarisability is by Clausius and Mossotti's relation. A single permittivity is a mean over directions, and the single index and the reflectance follow from the mean electronic permittivity. The principal indices are listed lowest first, and the birefringence is their spread.", "Tensors have x along a and y in the plane of a and b, and a Born tensor is that of the atom at its site's listed position, with a row for each direction of the field. An element's sites are numbered in the structure's order.", "The listed frequencies are harmonic, at Γ and transverse, with each degenerate set given once. Stability away from Γ wasn't calculated."], "caution": "Some of these results are doubtful; see the notes after them.", "values": {"static_permittivity": 19.7, "electronic_permittivity": 11.6, "ionic_permittivity": 8.15, "refractive_index": 3.4, "principal_refractive_indices": [3.199, 3.491, 3.502], "birefringence": 0.303, "reflectance_below_the_gap": 0.298, "electronic_polarisability_Å3_per_formula_unit": 37.3, "static_permittivity_tensor": [[19.5, 0, -0.3], [0, 18.8, 0], [-0.3, 0, 20.8]], "electronic_permittivity_tensor": [[10.6, 0, -0.7], [0, 12.2, 0], [-0.7, 0, 11.9]], "born_charges_e": [{"site": "Ba1", "mean": 2.62, "tensor": [[2.66, 0, -0.07], [0, 2.42, 0], [-0.29, 0, 2.77]]}, {"site": "Ba2", "mean": 2.61, "tensor": [[3.06, 0, 0.39], [0, 2.15, 0], [0.91, 0, 2.61]]}, {"site": "Cd1", "mean": 1.95, "tensor": [[1.92, 0, -0.36], [0, 2.23, 0], [-0.51, 0, 1.69]]}, {"site": "Cd2", "mean": 1.96, "tensor": [[1.8, 0, -0.29], [0, 2.22, 0], [-0.66, 0, 1.86]]}, {"site": "As1", "mean": -3.28, "tensor": [[-3.27, 0, 0.02], [0, -3.31, 0], [-0.01, 0, -3.26]]}, {"site": "As2", "mean": -3.37, "tensor": [[-3.73, 0, -0.05], [0, -3.54, 0], [0.26, 0, -2.85]]}, {"site": "As3", "mean": -2.48, "tensor": [[-2.46, 0, 0.36], [0, -2.17, 0], [0.3, 0, -2.83]]}], "infrared_active_frequencies_cm-1": [54, 66, 68, 78, 80, 81, 91, 100, 107, 109, 119, 126, 134, 152, 154, 171, 173, 181], "permittivity_that_each_adds": [0.11, 0.0, 0.05, 0.17, 0.03, 0.01, 0.16, 1.32, 0.65, 0.04, 0.85, 1.88, 0.5, 0.34, 1.3, 0.32, 0.19, 0.23], "other_optical_frequencies_cm-1": [50, 50, 57, 64, 72, 73, 78, 80, 86, 90, 99, 105, 113, 139, 147, 157, 159, 172, 174, 179, 234], "highest_polar_longitudinal_frequency_cm-1": 192}, "structure": {"cell": {"a": 17.216, "b": 4.56, "c": 12.747, "beta": 126.73}, "sites": [["Ba", "4i", 0.1077, 0, 0.4521], ["Ba", "4i", 0.2314, 0, 0.8318], ["Cd", "4i", 0.0893, 0, 0.1512], ["Cd", "4i", 0.4584, 0, 0.1855], ["As", "4i", 0.1156, 0, 0.9607], ["As", "4i", 0.3482, 0, 0.7005], ["As", "4i", 0.4278, 0, 0.383]], "relaxed_in": "r²SCAN+rVV10", "starting_structure": "a measured one from the Crystallography Open Database"}, "ground_state": {"method": "r²SCAN+rVV10", "program": "dft", "energy_above_hull_meV_per_atom": 0, "magnetic_order": "none"}, "notes_on_the_results": {"notes": ["The least direct gap is only 0.34 eV in r²SCAN+rVV10, whose gaps are usually too narrow, so the electronic permittivity and the figures that grow with it may be too large. In our tests r²SCAN's ε∞ was 7% above measurement in GaAs, but 29% in Cu₂O, whose band edge has d states.", "Of the 8.15 that the ions add to the mean permittivity, 1.88 comes from the vibration at 126 cm⁻¹ (kinetic energy 70% As, 17% Ba and 13% Cd), 1.32 from that at 100 cm⁻¹ (55% Ba, 28% As and 17% Cd) and 1.30 from that at 154 cm⁻¹ (69% As and 29% Cd). The lowest vibration that adds 0.1 or more is at 54 cm⁻¹ (54% Ba and 38% Cd), and adds 0.11. The polar vibrations' mean frequency, weighted by what each adds and taken over inverse squares, is 117 cm⁻¹.", "The lowest optical vibration's kinetic energy is 68% Cd, 17% As and 15% Ba, and the highest one's 99% As.", "The structure's symmetry forbids piezoelectricity.", "The remaining notes are on the crystal's structure and ground state.", "In r²SCAN+rVV10, a gap as narrow as this crystal's is often half the real one, or less."]}, "run_times": {"this_property": ["r²SCAN+rVV10 finite-difference Γ-point phonons with their ground state (14 atoms, 108 k-points): 9.2 min on 16 vCPUs (Intel Xeon).", "r²SCAN DFPT permittivity and Born charges with their ground state (14 atoms, 108 k-points, further k-points of its own for the field's response): 3.6 min on 16 vCPUs (Intel Xeon).", "Together these used 3.4 vCPU-hours."]}}